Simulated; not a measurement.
{"formula": "Cs3Ta5O14", "space_group": "P31m", "property": "orbital make-up of the electronic states", "method": {"name": "r²SCAN, with Löwdin's projections of the states", "program": "our DFT code", "known_error": "In our tests on 61 crystals, our DFT code and VASP agreed within 0.05 eV on a centre and 1 point on a share nine times in ten, but another choice of orbitals often changes a share by 10 to 60% of itself, and typically moves a centre by 0.1 eV, or by 0.3 for an early metal's d and 0.7 for a metal's p."}, "notes": ["Our DFT code projects the states on free atoms' orbitals, made orthogonal by Löwdin's method, and our own script averages over energy, so counts and shares are approximate.", "A shell's centre is the mean energy of the middle 80% of its filled states, over all its element's atoms, and its marks are the means around their 10% and 90% points. Its count includes its share of the bonds, so a formally empty shell has one too.", "What a shell has below the lowest energy that is counted, as in the 2s bands of N, O and F, is left out, so its count can be short.", "Energies are from the valence-band top, and states are counted down to −12 eV, or −17 for Cs 5p. A shell may have gaps between its marks, so its centre is a mean and needn't be a level. Weight in a distant band can pull a mark far out, and the centre too.", "The shares of the highest filled and the lowest empty state are means over any states that are degenerate with them. Those within 0.3 eV can differ, since a flatter band nearby can outweigh that state.", "The rest of the states lies in shells that aren't named, such as most elements' outer s, or in no orbital, as between the atoms. Most metals' empty p shells aren't projected on, so their neighbours' counts and shares take in part of that weight.", "The empty d shell of Cs isn't projected on, so the other atoms' shares take in part of that weight.", "These states are calculated without spin–orbit coupling, which would split Cs 5p and Ta 5d.", "The remaining notes are on the crystal's structure and ground state.", "In a wide-gap oxide of Ti, V, Nb, Ta, Mo or W, the gap in r²SCAN is typically 0 to 15% below the measured edge of absorption, by our tests.", "With spin–orbit coupling a gap in r²SCAN is usually too narrow, so it needn't be nearer the real one than the gap without."], "caution": "The crystal's structure or ground state is in some doubt; see the notes after the results.", "values": {"filled_shells": {"Cs 5p": {"electrons_per_atom": 6.0, "centre_eV": -5.46, "lower_mark_eV": -5.6, "upper_mark_eV": -4.5}, "Ta 5d": {"electrons_per_atom": 2.5, "centre_eV": -2.71, "lower_mark_eV": -4.2, "upper_mark_eV": -1.0}, "O 2p": {"electrons_per_atom": 4.9, "centre_eV": -1.58, "lower_mark_eV": -3.8, "upper_mark_eV": -0.2}}, "shares_within_0.3_eV_of_the_valence_band_top_percent": {"O 2p": 95, "Ta 5d": 2, "the rest": 3}, "shares_within_0.3_eV_of_the_conduction_band_bottom_percent": {"Ta 5d": 81, "O 2p": 12, "the rest": 7}, "shares_of_the_highest_filled_state_percent": {"O 2p": 97, "Ta 5d": 2, "the rest": 2}, "shares_of_the_lowest_empty_state_percent": {"Ta 5d": 83, "O 2p": 10, "the rest": 7}}, "structure": {"cell": {"a": 9.319, "c": 5.612}, "sites": [["Cs", "3c", 0.3788, 0, 0], ["Ta", "2b", "1/3", "2/3", 0.4918], ["Ta", "3c", 0.7709, 0, 0.5071], ["O", "2b", "1/3", "2/3", 0.8077], ["O", "3c", 0.1695, 0, 0.4503], ["O", "3c", 0.7466, 0, 0.8171], ["O", "6d", 0.1669, 0.709, 0.3874]], "relaxed_in": "r²SCAN", "starting_structure": "a guess, made by putting other elements into a known structure and scaling its cell"}, "ground_state": {"method": "r²SCAN", "program": "our DFT code", "energy_above_hull_meV_per_atom": 122, "magnetic_order": "none"}, "notes_on_the_results": {"notes": ["The highest energy at which Cs 5p holds most of the states is −5.31 eV, and the next band begins 1.00 eV above that.", "The remaining notes are on the crystal's structure and ground state.", "The crystal lies 122 meV per atom above another structure of this formula, one from the Materials Project in space group Pbam."]}, "run_times": {"this_property": ["Our DFT code, r²SCAN single point with density of states (22 atoms, 45 k-points, 490-point k-mesh for the density of states): 90 s on 16 vCPUs (Intel Xeon)."]}}